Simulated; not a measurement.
{"material": "amorphous Ge₃₆Sb₃₂Te₃₂", "family": "selector and phase-change alloys", "design": {"base": "Ge", "second": "Sb", "second_percent": 32, "third": "Te", "third_percent": 32, "fourth": null, "fourth_percent": 0}, "nominal_atomic_percent": {"Ge": 36.0, "Sb": 32.0, "Te": 32.0}, "method": "One cell of this glass, which learned potentials quenched from the melt and DFT then relaxed. One cell's values scatter about the glass's. The melts were cooled under a load, which was chosen to bring six trial glasses near their measured densities. So fast a quench leaves more disorder than a real glass has, and the composition may really crystallise or unmix. The cells were relaxed in r²SCAN+rVV10 at one k-point, without spin, first by VASP and then more tightly by our DFT code, which moved this cell's atoms by up to 1.09 Å. The density, the neighbours, the spectrum and HSE06's levels are our DFT code's, of the cells as it left them. The moduli, the formation energy and any dielectric constant are VASP's, of the cells as VASP had left them. A cell counts as relaxed if no force is over 0.15 eV/Å. A learned potential proposes how the ions follow a strain or a field, and directions in which it slides are pinned. That can leave one cell's modulus a fifth too high. The moduli are Voigt's averages, an upper bound. Neighbours are counted within 0.4 Å of the sum of their covalent radii but not across four-membered rings, and their means are over the atoms. The mean bond length averages each kind of bond's median. The formation energy is from the elements' crystals and molecules, whose runs had their own cutoff and k-meshes, with no correction. The electrons' responses are plain r²SCAN's. The spectrum is our DFT code's, of independent electrons on a 2×2×2 mesh, with the empty bands raised by HSE06's shift. Tauc's line is fitted where α is 100,000 to 400,000 per cm. The index is at 1550 nm, from that spectrum alone. The index leaves out the defects' absorption, below the Tauc gap or under 0.25 eV in r²SCAN. A nearly gapless cell's index can be a fifth from the others'. In plain r²SCAN this cell's gap is 0.38 eV at Γ, but 0.18 eV on the spectrum's mesh, so a gap at Γ overstates its band gap.", "check_against_measurements": {"summary": "Against measurements on chalcogenide films and glasses, this method's mean error, and its root-mean-square error in a change, were: density 3% low and 4% (32 cases, and 1 with no value); Young's modulus 14% low and 20% (32 cases); index 7% high and 11% (18 cases); dielectric constant κ 4% high and 24% (8 cases, and 2 with no value); Tauc gap 22% low and 29% (27 cases). Over amorphous materials of all sorts, they were 1% high and 2% for 50 bond lengths, and 1% high and 13% for 53 coordination numbers. Between like materials the Tauc gap did no better than predicting no change. There were too few cases to judge dielectric constant κ. No formation energy or thermal conductivity was compared. The check didn't have our DFT code's relaxation, spectra and levels, so the errors with those are untested.", "properties": {"density": {"bar": "met", "least_change_taken_as_resolved": "10%"}, "Young's modulus": {"bar": "missed, with an error in a change of 20%, against a bar of 13% and 44% for predicting no change", "least_change_taken_as_resolved": "22%"}, "refractive index": {"bar": "missed, with an error in a change of 11%, against a bar of 3.5% and 22% for predicting no change", "least_change_taken_as_resolved": "13%"}, "mean bond length": {"bar": "missed, with an error in a change of 2.7% among films, against a bar of 2% and 22% for predicting no change", "least_change_taken_as_resolved": "4%"}, "mean coordination number": {"bar": "missed, with an error in a change of 13% (15% among films), against a bar of 10% and 69% for predicting no change", "least_change_taken_as_resolved": "17%"}}, "failed": {"Tauc gap, between like materials": "an error in a change of 29%, against a bar of 9% and 24% for predicting no change"}}, "atoms_in_the_cell": {"Ge": 36, "Sb": 32, "Te": 32}, "density_g_per_cm3": 5.718, "youngs_modulus_gpa": null, "mean_coordination": 3.12, "mean_bond_length_angstrom": 2.703, "formation_energy_ev_per_atom": 0.091, "refractive_index": 5.105, "tauc_gap_ev": 0.272, "bulk_modulus_gpa": null, "shear_modulus_gpa": null, "hse06_gap_between_levels_at_gamma_ev": 0.57, "failures": ["It gave no response to a field. As VASP had left it, its gap in r²SCAN is under 0.25 eV, which is too narrow for a finite field."], "structure_from_the_learned_potential": {"cubic_cell_side_angstrom": 14.502, "positions_angstrom": {"Ge": [[11.646, 10.496, 11.462], [10.479, 10.577, 4.842], [7.705, 12.304, 2.449], [9.176, 4.791, 7.357], [2.288, 4.826, 3.781], [12.41, 0.192, 9.76], [9.455, 7.334, 12.9], [14.209, 0.66, 1.367], [6.281, 12.38, 13.192], [12.98, 12.726, 8.397], [12.547, 13.735, 6.162], [3.616, 7.178, 12.907], [4.964, 9.997, 7.494], [0.54, 9.082, 13.426], [1.25, 7.066, 4.226], [6.262, 1.302, 0.478], [2.231, 8.416, 2.438], [6.004, 11.637, 10.84], [7.891, 4.551, 1.337], [10.171, 11.449, 13.22], [3.562, 4.468, 1.682], [3.244, 9.971, 5.725], [2.251, 11.812, 0.685], [13.925, 2.093, 9.4], [5.94, 11.125, 0.981], [9.683, 10.763, 2.528], [0.635, 11.484, 8.265], [5.716, 5.662, 1.827], [7.966, 7.496, 4.295], [13.947, 2.275, 4.789], [1.651, 11.894, 6.036], [1.863, 8.044, 6.394], [0.032, 4.039, 3.15], [3.882, 13.863, 8.629], [0.012, 3.085, 0.81], [11.593, 1.397, 5.075]], "Sb": [[14.357, 8.843, 8.084], [6.235, 12.997, 4.665], [3.366, 6.14, 7.573], [6.333, 3.273, 4.964], [10.249, 3.192, 10.968], [8.145, 5.765, 11.054], [3.93, 10.22, 9.984], [3.498, 3.75, 5.889], [9.983, 6.386, 0.91], [8.654, 13.61, 12.733], [8.201, 9.666, 13.266], [5.39, 6.773, 4.292], [1.415, 5.217, 9.651], [8.709, 2.518, 2.88], [0.809, 2.72, 7.088], [8.36, 8.565, 1.874], [11.728, 11.39, 0.917], [6.518, 13.649, 9.184], [6.038, 1.497, 10.925], [2.554, 2.871, 14.257], [13.221, 6.317, 3.75], [7.897, 9.848, 10.392], [8.54, 14.491, 1.092], [4.538, 9.455, 3.361], [10.711, 1.702, 13.314], [5.964, 7.475, 7.747], [9.975, 1.03, 9.059], [7.178, 11.46, 6.99], [5.993, 7.693, 10.618], [14.05, 12.356, 4.368], [2.201, 12.476, 10.192], [12.255, 4.012, 14.181]], "Te": [[1.174, 7.868, 10.477], [3.11, 14.078, 6.154], [6.921, 3.726, 8.05], [3.346, 4.587, 12.098], [9.538, 5.453, 4.817], [10.078, 12.955, 5.745], [8.801, 9.065, 6.263], [2.042, 6.6, 0.564], [4.081, 12.75, 2.202], [1.06, 13.828, 14.114], [7.107, 3.388, 13.614], [14.202, 5.295, 7.125], [7.066, 0.806, 6.122], [3.579, 1.916, 9.403], [10.956, 11.159, 9.003], [11.414, 3.177, 2.347], [3.078, 10.247, 13.296], [12.98, 4.089, 10.81], [1.024, 0.495, 3.632], [11.811, 7.901, 11.884], [14.102, 11.157, 11.897], [11.749, 14.159, 1.748], [11.26, 2.941, 7.377], [0.424, 10.172, 1.641], [1.304, 1.251, 11.048], [5.844, 7.335, 14.352], [12.613, 14.355, 12.336], [12.833, 7.426, 1.189], [4.882, 1.96, 2.663], [9.988, 6.589, 9.056], [4.723, 0.07, 13.071], [12.886, 9.706, 5.187]]}}, "structure_relaxed_by_dft": {"cubic_cell_side_angstrom": 14.545, "positions_angstrom": {"Ge": [[11.774, 10.402, 11.503], [10.305, 10.752, 4.966], [7.584, 12.504, 2.712], [9.203, 4.873, 7.251], [2.285, 4.9, 3.763], [12.572, 0.144, 9.743], [9.689, 7.25, 13.015], [14.231, 0.685, 1.239], [6.395, 12.311, 13.429], [12.953, 12.671, 8.387], [12.506, 13.753, 6.171], [3.55, 7.229, 12.888], [4.743, 9.875, 7.592], [0.618, 9.208, 13.489], [1.21, 7.116, 4.145], [6.207, 1.306, 0.605], [2.245, 8.506, 2.401], [6.099, 11.548, 11.041], [7.878, 4.562, 1.313], [10.24, 11.356, 13.22], [3.584, 4.644, 1.683], [3.094, 9.99, 5.751], [2.198, 11.987, 0.596], [14.348, 1.851, 9.365], [5.878, 11.27, 1.189], [9.574, 10.948, 2.612], [0.527, 11.369, 8.214], [5.751, 5.777, 1.78], [7.956, 7.782, 4.347], [13.961, 2.298, 4.643], [1.414, 11.85, 5.964], [1.728, 8.062, 6.335], [0.082, 4.087, 3.085], [4.1, 13.245, 8.257], [0.119, 3.113, 0.76], [11.627, 1.347, 5.04]], "Sb": [[14.249, 8.781, 8.062], [5.885, 13.049, 4.781], [3.32, 6.217, 7.518], [6.349, 3.137, 4.933], [10.703, 3.449, 10.919], [8.38, 5.683, 11.128], [3.948, 10.073, 10.158], [3.507, 3.834, 5.894], [9.991, 6.458, 1.124], [8.725, 13.547, 12.844], [8.335, 9.527, 13.271], [5.436, 6.919, 4.261], [1.423, 5.222, 9.615], [8.748, 2.628, 3.022], [0.84, 2.795, 6.908], [8.293, 8.744, 1.877], [11.638, 11.451, 0.973], [7.683, 13.539, 10.063], [6.27, 1.321, 11.04], [2.686, 2.969, 14.327], [13.245, 6.311, 3.694], [7.891, 9.613, 10.472], [8.475, 0.147, 1.441], [4.5, 9.577, 3.453], [10.771, 1.881, 13.295], [5.919, 7.401, 7.671], [10.199, 1.267, 9.109], [6.449, 11.903, 7.404], [6.04, 7.421, 10.658], [13.882, 12.323, 4.286], [2.265, 12.326, 10.003], [12.476, 4.094, 14.144]], "Te": [[1.167, 7.887, 10.434], [2.718, 14.099, 6.182], [7.039, 3.761, 8.063], [3.333, 4.621, 12.111], [9.567, 5.745, 4.776], [9.956, 13.151, 5.877], [8.474, 9.432, 6.304], [2.037, 6.658, 0.514], [3.966, 13.015, 2.11], [0.877, 13.858, 13.931], [6.951, 3.357, 13.72], [14.207, 5.314, 7.194], [6.72, 0.745, 6.366], [4.153, 1.323, 9.045], [10.968, 11.089, 9.075], [11.443, 3.254, 2.192], [3.175, 10.349, 13.385], [13.6, 3.761, 11.021], [0.938, 0.422, 3.528], [12.053, 7.845, 12.051], [14.211, 11.189, 11.855], [11.74, 14.289, 1.544], [11.331, 3.072, 7.214], [0.433, 10.279, 1.637], [1.934, 1.224, 10.824], [5.87, 7.344, 14.257], [12.335, 14.292, 12.303], [12.787, 7.545, 1.232], [4.732, 2.036, 2.72], [9.925, 6.691, 8.957], [4.834, 14.49, 13.176], [12.695, 9.793, 5.292]]}}, "structure_as_vasp_had_left_it": {"cubic_cell_side_angstrom": 14.533, "positions_angstrom": {"Ge": [[11.735, 10.439, 11.493], [10.463, 10.717, 4.887], [7.633, 12.34, 2.505], [9.198, 4.834, 7.28], [2.294, 4.861, 3.779], [12.409, 0.19, 9.808], [9.625, 7.275, 12.978], [14.24, 0.645, 1.367], [6.359, 12.296, 13.278], [12.99, 12.747, 8.434], [12.555, 13.761, 6.196], [3.51, 7.193, 12.874], [4.952, 9.955, 7.482], [0.549, 9.191, 13.545], [1.28, 7.114, 4.194], [6.232, 1.247, 0.485], [2.283, 8.442, 2.384], [6.034, 11.497, 10.931], [7.869, 4.553, 1.262], [10.208, 11.419, 13.208], [3.602, 4.532, 1.694], [3.204, 10.014, 5.727], [2.246, 11.896, 0.663], [14.077, 1.992, 9.431], [5.839, 11.14, 1.071], [9.652, 10.829, 2.546], [0.649, 11.516, 8.289], [5.738, 5.749, 1.745], [7.974, 7.7, 4.297], [13.978, 2.339, 4.756], [1.597, 11.937, 6.039], [1.837, 8.08, 6.388], [0.055, 4.11, 3.129], [4.104, 13.75, 8.569], [0.054, 3.08, 0.818], [11.633, 1.368, 5.112]], "Sb": [[14.343, 8.9, 8.107], [6.081, 12.914, 4.69], [3.346, 6.155, 7.559], [6.453, 3.208, 4.961], [10.441, 3.379, 11.067], [8.248, 5.71, 11.138], [3.94, 10.121, 9.961], [3.547, 3.783, 5.897], [9.981, 6.399, 1.044], [8.668, 13.548, 12.671], [8.303, 9.579, 13.25], [5.432, 6.891, 4.251], [1.287, 5.265, 9.635], [8.687, 2.516, 2.856], [0.831, 2.882, 7.028], [8.303, 8.665, 1.825], [11.707, 11.393, 0.923], [6.804, 13.551, 9.407], [6.065, 1.368, 10.962], [2.598, 2.911, 14.308], [13.264, 6.383, 3.753], [7.927, 9.664, 10.427], [8.528, 14.492, 1.106], [4.55, 9.556, 3.391], [10.715, 1.79, 13.419], [5.928, 7.413, 7.636], [9.96, 1.198, 9.215], [7.152, 11.472, 7.023], [5.996, 7.541, 10.592], [14.055, 12.398, 4.344], [2.338, 12.463, 10.153], [12.347, 4.052, 14.248]], "Te": [[1.085, 7.892, 10.528], [3.026, 14.13, 6.178], [6.963, 3.766, 8.007], [3.236, 4.57, 12.091], [9.625, 5.732, 4.799], [10.024, 13.13, 5.721], [8.818, 9.157, 6.353], [2.007, 6.588, 0.509], [4.101, 13.063, 1.99], [0.834, 13.744, 14.027], [6.962, 3.36, 13.632], [14.114, 5.381, 7.184], [6.845, 0.719, 6.253], [3.742, 1.849, 9.308], [11.008, 11.124, 9.039], [11.389, 3.156, 2.355], [3.126, 10.276, 13.348], [13.295, 3.938, 11.036], [1.042, 0.507, 3.656], [11.986, 7.87, 12.002], [14.189, 11.166, 11.841], [11.752, 14.157, 1.745], [11.255, 2.977, 7.371], [0.443, 10.231, 1.711], [1.514, 1.131, 10.975], [5.857, 7.308, 14.201], [12.394, 14.287, 12.384], [12.794, 7.659, 1.307], [4.877, 2.01, 2.672], [9.992, 6.571, 9.039], [4.725, 14.47, 13.119], [12.852, 9.825, 5.299]]}}, "notes_on_the_results": {"why_null": "Values of youngs_modulus_gpa, bulk_modulus_gpa and shear_modulus_gpa that aren't known to be sound are left out."}, "run_times": ["melt and quench on a learned NEP in LAMMPS, and an anneal on PET-MAD-S 1.6, 6 runs (100 atoms): 1,109 to 1,260 s each on 4 vCPUs (AMD EPYC).", "r²SCAN+rVV10 relaxation in our DFT code, 6 runs (100 atoms): 81 to 241 s each on 8 vCPUs (AMD EPYC).", "r²SCAN optical spectrum and HSE06 levels in our DFT code, 6 runs (100 atoms): 104 to 249 s each on 16 vCPUs (AMD EPYC, Intel Xeon)."]}